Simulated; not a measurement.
{"formula": "VSbO4", "space_group": "I4_1md", "property": "dielectric response", "method": {"name": "r²SCAN+U (U = 1 eV on V) finite displacements for the vibrations and the Born charges, by forces and Berry phases, and HSE06 perturbation theory for the electronic permittivity, at 0 K, in its magnetic order", "program": "dft", "known_error": "In our tests of this method on magnetic insulators in which HSE06 gave a value, most of them with a U, the electronic permittivity was typically 5% from the measured one (12 crystals, whose mean errors reached 10%), and the static one typically 7% (15, many measured at room temperature, whose mean errors reached 21%)."}, "notes": ["Perturbation theory here doesn't take r²SCAN with spin, so the electronic permittivity is HSE06's, on the same structure.", "The indices and the reflectance, at normal incidence, hold well below the gap and above the vibrations, and the polarisability is by Clausius and Mossotti's relation. A single permittivity is a mean over directions, and the single index and the reflectance follow from the mean electronic permittivity. The principal indices are listed lowest first, and the birefringence is their spread.", "Tensors have x along a and y in the plane of a and b, and a Born tensor is that of the atom at its site's listed position, with a row for each direction of the field. An element's sites are numbered in the structure's order.", "The listed frequencies are harmonic, at Γ and transverse, with each degenerate set given once. Stability away from Γ wasn't calculated.", "The static permittivity is for a cell that keeps its shape, so it leaves out any part from a piezoelectric strain.", "The values leave out spin–orbit coupling.", "The remaining notes are on the crystal's structure and ground state.", "r²SCAN can choose the wrong magnetic order, or give one to a crystal that really has none."], "caution": "Some of these results are doubtful; see the notes after them.", "structure": {"cell": {"a": 6.517, "c": 6.215}, "sites": [["V", "4a", 0, 0, 0], ["Sb", "4a", 0, 0, 0.4862], ["O", "8b", 0, 0.1923, 0.7371], ["O", "8b", 0, 0.1983, 0.2463]], "relaxed_in": "r²SCAN", "starting_structure": "a calculated one from the Materials Project"}, "values": {"static_permittivity": 12.1, "electronic_permittivity": 4.55, "ionic_permittivity": 7.58, "refractive_index": 2.13, "principal_refractive_indices": [2.101, 2.101, 2.196], "birefringence": 0.095, "reflectance_below_the_gap": 0.131, "electronic_polarisability_Å3_per_formula_unit": 8.57, "static_permittivity_tensor": [[13.3, 0, 0], [0, 13.3, 0], [0, 0, 9.8]], "electronic_permittivity_tensor": [[4.41, 0, 0], [0, 4.41, 0], [0, 0, 4.82]], "born_charges_e": [{"site": "V", "mean": 3.66, "tensor": [[4.88, 0, 0], [0, 2.62, 0], [0, 0, 3.48]]}, {"site": "Sb", "mean": 5.01, "tensor": [[5.32, 0, 0], [0, 4.74, 0], [0, 0, 4.95]]}, {"site": "O1", "mean": -2.17, "tensor": [[-1.31, 0, 0], [0, -2.86, -0.16], [0, 0.07, -2.36]]}, {"site": "O2", "mean": -2.16, "tensor": [[-1.24, 0, 0], [0, -3.38, -0.15], [0, -0.26, -1.86]]}], "infrared_active_frequencies_cm-1": [155, 244, 282, 309, 351, 381, 443, 483, 518, 538, 572, 620, 652, 724], "permittivity_that_each_adds": [0.42, 0.0, 1.68, 0.81, 1.33, 0.01, 0.16, 1.62, 0.02, 0.41, 0.01, 1.1, 0.0, 0.01], "other_optical_frequencies_cm-1": [144, 198, 281, 289, 390, 408, 510, 563, 728, 770], "highest_polar_longitudinal_frequency_cm-1": 789}, "ground_state": {"method": "r²SCAN", "program": "dft", "energy_above_hull_meV_per_atom": 0, "magnetic_order": "ferromagnetic"}, "notes_on_the_results": {"notes": ["In r²SCAN the gap is under 0.3 eV, so the crystal was relaxed again in r²SCAN+U, with a U of 1 eV on V. These results are for that crystal, and the structure that is given is the one from which it began. The new cell is 0.3% larger, and its gap on the k-mesh is 0.67 eV.", "Of the 7.58 that the ions add to the mean permittivity, 1.68 comes from the vibration at 282 cm⁻¹ (kinetic energy 83% O and 16% Sb), 1.62 from that at 483 cm⁻¹ (74% O, 15% V and 11% Sb) and 1.33 from that at 351 cm⁻¹ (63% V, 27% Sb and 10% O). The lowest vibration that adds 0.1 or more is at 155 cm⁻¹ (36% O, 36% Sb and 27% V), and adds 0.42. The polar vibrations' mean frequency, weighted by what each adds and taken over inverse squares, is 329 cm⁻¹.", "The lowest optical vibration's kinetic energy is 100% O, and the highest one's 100% O.", "Where the gap without exact exchange is narrow or closed, as it is here, HSE06's electronic permittivity can be far off.", "For comparison, the crystal was relaxed again and calculated wholly in PBEsol, with a U of 2.4 eV on V. Against the new cell's, its volume there is 0.2% larger. That gives a mean electronic permittivity of 6.08 and a static one of 14.0, with the lowest vibration at 133 cm⁻¹. That relaxation, and any run in PBEsol with phonons or Berry phases, count in this record's times, but not in its values.", "The remaining notes are on the crystal's structure and ground state.", "The gap depends on the magnetic order: on the k-points of the final runs in r²SCAN, an order with opposed spins at +2.3 meV per V has a gap about 0.3 eV wider than the given order's.", "Without a U, the gap in r²SCAN of a compound with moments on an open d shell can be several times too narrow."]}, "run_times": {"this_property": ["r²SCAN+U single point, 5 runs (12 atoms, spin-polarised): from 5 s (32 k-points, light settings) to 20 s (256 k-points) on 4 vCPUs (AMD EPYC), summing to 52 s.", "r²SCAN+U search for the lowest filling of the orbitals, 2 runs (12 atoms, 3×3×3 k-mesh, spin-polarised, light settings): 6 to 20 s each on 4 vCPUs (AMD EPYC).", "r²SCAN+U relaxation (12 atoms, 192 k-points, spin-polarised, 6 steps): 15 s on 16 vCPUs (AMD EPYC).", "r²SCAN+U single point with band energies (12 atoms, 256 k-points, bands at 84 k-points, spin-polarised): 17 s on 16 vCPUs (AMD EPYC).", "r²SCAN+U single point with band energies (12 atoms, 256 k-points, bands at 6 k-points, spin-polarised): 22 s on 4 vCPUs (AMD EPYC).", "r²SCAN+U finite-difference Γ-point phonons with their ground state (12 atoms, 192 k-points, spin-polarised): 4.2 min on 16 vCPUs (AMD EPYC).", "r²SCAN+U single point with Berry-phase polarisation (12 atoms, 7×7×7 k-mesh, spin-polarised): 91 s on 4 vCPUs (AMD EPYC).", "r²SCAN+U single point with Berry-phase polarisation, 14 runs (12 atoms, 7×7×7 k-mesh, spin-polarised): 26 to 98 s each on 16 vCPUs (AMD EPYC), summing to 15 min.", "HSE06 single point (12 atoms, 4×4×4 k-mesh, spin-polarised): 73 s on 16 vCPUs (AMD EPYC).", "HSE06 DFPT permittivity and Born charges with their ground state (12 atoms, 4×4×4 k-mesh, 4×4×4 k-mesh for the field's response in a reduced basis, 8×8×8 k-mesh for the sum of the electric susceptibility, 3×3×3 k-mesh for the exact exchange in that response, spin-polarised): 18 min on 32 vCPUs (AMD EPYC).", "PBEsol+U single point, 5 runs (12 atoms, spin-polarised): from 8 s (32 k-points, light settings) to 17 s (256 k-points) on 4 vCPUs (AMD EPYC), summing to 52 s.", "PBEsol+U search for the lowest filling of the orbitals, 2 runs (12 atoms, 3×3×3 k-mesh, spin-polarised, light settings): 5 to 13 s each on 4 vCPUs (AMD EPYC).", "PBEsol+U relaxation (12 atoms, 192 k-points, spin-polarised, 6 steps): 31 s on 4 vCPUs (AMD EPYC).", "PBEsol+U single point with band energies, 2 runs (12 atoms, 256 k-points, spin-polarised): 17 s (bands at 6 k-points) and 34 s (bands at 84 k-points) on 4 vCPUs (AMD EPYC).", "PBEsol+U DFPT Γ-point phonons, permittivity and Born charges with their ground state (12 atoms, 192 k-points, 384-point k-mesh for the field's response in a reduced basis, 640-point k-mesh for the sum of the electric susceptibility, spin-polarised): 5.8 min on 16 vCPUs (AMD EPYC).", "Together these used 17 vCPU-hours."]}}